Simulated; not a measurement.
{"formula": "Cd4Te3Se", "space_group": "Pmm2", "property": "electric field gradients and quadrupole couplings", "method": {"name": "r²SCAN+rVV10", "program": "dft", "known_error": "In our tests on 74 crystals, 83 quadrupole couplings of various elements lay typically 10% from the measured ones, and within 25% four times in five, though small ones can be far off."}, "notes": ["The gradients are for atoms at rest. Vzz is the tensor's principal value of largest size. A site's number counts its element's sites in the structure's order.", "Spin–orbit coupling is left out, which can move the gradients at and beside Te. In our tests it moved some heavy elements' by next to nothing, and Bi's in Bi₂Se₃ by over half.", "The remaining notes are on the crystal's structure and ground state.", "Without spin–orbit coupling, a narrow gap in r²SCAN+rVV10 of a compound of Sb, Te, Hg or Tl can be too wide as well as too narrow.", "With spin–orbit coupling a gap in r²SCAN+rVV10 is usually too narrow, so it needn't be nearer the real one than the gap without."], "caution": "Some of these results are doubtful; see the notes after them.", "values": {"sites": {"Cd1": {"Vzz_1e21_V_per_m2": -0.49, "asymmetry": 0.5, "Vzz_axis": "along b"}, "Cd2": {"Vzz_1e21_V_per_m2": -0.93, "asymmetry": 0.18, "Vzz_axis": "along a"}, "Cd3": {"Vzz_1e21_V_per_m2": -0.88, "asymmetry": 0.61, "Vzz_axis": "towards a neighbouring Se"}, "Te1": {"Vzz_1e21_V_per_m2": 3.81, "asymmetry": 0.17}, "Te2": {"Vzz_1e21_V_per_m2": 3.14, "asymmetry": 0.12}, "Se": {"Vzz_1e21_V_per_m2": 3.46, "asymmetry": 0.89}}}, "structure": {"cell": {"a": 4.538, "b": 9.083, "c": 6.397}, "sites": [["Cd", "1a", 0, 0, 0], ["Cd", "1b", 0, 0.5, 0.0345], ["Cd", "2h", 0.5, 0.2619, 0.4997], ["Te", "1c", 0.5, 0, 0.2599], ["Te", "2g", 0, 0.258, 0.7591], ["Se", "1d", 0.5, 0.5, 0.2576]], "relaxed_in": "r²SCAN+rVV10", "starting_structure": "a calculated one from the Materials Project"}, "ground_state": {"method": "r²SCAN+rVV10", "program": "dft", "energy_above_hull_meV_per_atom": 8, "magnetic_order": "none"}, "notes_on_the_results": {"notes": ["Where the asymmetry is near 1, Vzz's sign and axis say little.", "The remaining notes are on the crystal's structure and ground state.", "Learned potentials relaxed some other structures of this formula and put them higher, and DFT didn't calculate them, so one may still be lower."]}, "run_times": {"this_property": ["r²SCAN+rVV10 single point with electric field gradients (8 atoms, 140 k-points): 14 s on 4 vCPUs (AMD EPYC)."]}}